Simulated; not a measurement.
{"formula": "BiMn2O5", "space_group": "Pbam", "property": "the elastic constants, and the bulk, shear and Young's moduli, in a hybrid", "method": {"name": "small strains in a hybrid, starting from the crystal as relaxed in HSEsol", "program": "dft", "run_in": "HSEsol", "as_run": ["The DFT code strained the relaxed crystal in HSEsol. Its stresses aren't corrected for its coarse k-mesh, since r²SCAN may not hold this insulator's state."], "by_quantity": ["bulk modulus: HSEsol, Hill's mean"], "in_general": "The crystal is strained slightly along each independent direction, in the hybrid that relaxed it and its own magnetic order. Each cell's atoms are relaxed on a coarse k-mesh, and r²SCAN's change of stress on a fine one corrects for that, except in a magnetic or correlated insulator, or where a strain nearly closes r²SCAN's gap. The moduli are Hill's means at 0 K. The DFT code relaxes the crystal and each strained cell's atoms, and gives the stresses. Our own scripts combine them and fit the constants."}, "caution": "Some of these results are doubtful; see the notes after them.", "structure": {"cell": {"a": 7.486, "b": 8.465, "c": 5.68}, "sites": [["Bi", "4g", 0.1585, 0.3342, 0], ["Mn", "4e", 0, 0, 0.2597], ["Mn", "4h", 0.0925, 0.6494, 0.5], ["O", "4f", 0, 0.5, 0.2851], ["O", "4g", 0.1533, 0.0544, 0], ["O", "4h", 0.1435, 0.0723, 0.5], ["O", "8i", 0.1111, 0.8008, 0.254]], "relaxed_in": "HSEsol", "starting_structure": "a measured one from the Crystallography Open Database"}, "values": {"bulk_modulus_in_GPa": 159, "shear_modulus_in_GPa": 80, "Young's_modulus_in_GPa": 205}, "notes_on_the_results": {"notes": ["The DFT code strained the relaxed crystal in HSEsol. Its stresses aren't corrected for its coarse k-mesh, since r²SCAN may not hold this insulator's state.", "Elastic constants in GPa (atoms relaxed under strains of about 1%, x along a and y in the plane of a and b): C₁₁ = 175, C₁₂ = 116, C₁₃ = 94.2, C₂₂ = 339, C₂₃ = 133, C₃₃ = 312, C₄₄ = 89.2, C₅₅ = 83.1, C₆₆ = 76.3.", "A polycrystal, by Hill's mean: bulk modulus 159 GPa, shear modulus 79.8 GPa, Young's modulus 205 GPa, Poisson's ratio 0.28."]}, "run_times": {"this_calculation": ["HSEsol relaxation in a fixed cell for the elastic constants, 7 runs (64 atoms, 6 k-points, spin-polarised): from 37 min (4 steps) to 1.9 h (11 steps) on 32 vCPUs, summing to 7.5 h."]}}